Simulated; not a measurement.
{"conductor": "Cu (fcc)", "space_group": "Fm-3m (225)", "shape": "a free-standing wire along [100]", "atoms_in_the_bare_cut's_repeat": "Cu45", "nominal_diameter_nm_at_r²SCAN's_lattice": 1.35, "series": ["The wires of Cu (fcc) along [100]", "Conductors' bare wires of about 1.25 nm in diameter"], "about": "The ballistic conductance counts the channels that are open along the current, with the atoms at rest. It's the most that this perfect periodic structure could pass, with ideal contacts, and isn't a resistivity: a real line conducts far less once it's longer than a mean free path, and roughness can scatter its surface's states most.", "method": "Plane-wave PAW DFT in VASP, in r²SCAN, PBEsol and RPBE, at 450 eV, with the datasets Cu, about 11 Å of vacuum and no dipole correction. The structure is r²SCAN's, and in PBEsol and RPBE it's scaled evenly to that method's own bulk volume, without being relaxed again. The self-consistent run, which gives the work function, has a Gaussian smearing of 0.06 eV, and k-points that span 60 Å or more. In its fixed potential we took the bands and their slopes at 57 k-points in r²SCAN, on a mesh that is 4 times as fine near the Fermi level. Our own script then continued each level linearly across its cell of that mesh, found the chemical potential at 300 K, and averaged the number of open channels over the electrons' energies. The bulk's values are calculated likewise, along the same direction. The nominal diameter and cross-section are those of a cylinder that holds the conductor's atoms at the bulk's mean volume for an atom. The excess energy is at 0 K, over as much of the bulk crystal as its atoms make. 1 fΩ m² is 10⁻¹⁵ Ω m², and one quantum is 77.5 µS.", "structure_found_by": "Of the round cuts of about this diameter through the crystal, we took the one that breaks the fewest bonds for its girth, by a count of bonds and not by DFT. It keeps r²SCAN's bulk lattice along its axis, in the shortest repeat. PBEsol relaxed all its atoms, both as cut and from a shaken start with no symmetry. The shaken one ended no lower, to within 12 meV, so r²SCAN then relaxed the other. Longer repeats and other packings weren't searched, so it needn't be the lowest form, and a real wire might reconstruct or break up. r²SCAN's relaxation has 0.1 eV of smearing, and k-points that span 40 Å or more. With those it also tried a start with parallel moments and one with mixed signs. No moment of 0.1 μB stayed that lowers the cell by 3 meV, so the final runs start with no spin.", "tests": "Our sums gave free electrons' exact conductance within 1% in one, two and three dimensions, but they can miscount at a node or a small gap, usually upwards, unless the mesh there is very fine. Several metals' bulk conductances are within about 1% of those that a second code, our DFT code, gave by another method, and CoSi's and CuAl2's within 3%. A finer mesh moved most tested bulks' by at most about 1%. In six wires, of Cu, Ru, Mo, NiAl, CoSi and NbAs, a cutoff of 600 eV, 5 Å more vacuum or denser k-points in the self-consistent run moved r²SCAN's conductance by at most 1.3%, its excess energy by 0.2% and its work function by 0.09 eV (2%). Two other settings matter more. ", "lab_check": "The conductance hasn't been checked against measurements. The work functions missed our check, on 24 clean faces of ten elements, in films of 1.5 nm or more, against Derry, Kern and Worth's recommended values (as arXiv:1902.07811 quotes them). On average r²SCAN's were 0.28 eV (5.9%) off, PBEsol's 0.20 eV (4.2%) and RPBE's 0.41 eV (8.7%), mostly too low, where our mark was 5%. Their changes between faces were 38 to 43% off, against a mark of 35%, though about 89% had the right sign.", "results": {"r²SCAN": {"ballistic_conductance_along": {"[100]": {"in_quanta_of_2e2_over_h": 18.4, "per_area_of_the_cross_section_per_fOhm_m2": 0.99, "the_bulk's_per_fOhm_m2": 1.11, "over_the_bulk's": 0.895, "quanta_with_the_chemical_potential_shifted_by_eV": {"-0.2": 17.6, "-0.1": 17.8, "+0.1": 18.5, "+0.2": 14.4}, "conductivity_over_the_bulk's_if_all_states_had_one_lifetime": 0.753}}, "density_of_states_at_the_chemical_potential_per_eV_and_atom_of_the_conductor": 0.279, "the_bulk's_density_of_states": 0.282, "work_function_eV": 4.35, "excess_energy_eV_per_atom": 0.397, "excess_energy_per_nominal_surface_J_m2": 1.88}, "PBEsol": {"lengths_scaled_by": 0.9966, "ballistic_conductance_along": {"[100]": {"in_quanta_of_2e2_over_h": 18.3, "per_area_of_the_cross_section_per_fOhm_m2": 0.994, "the_bulk's_per_fOhm_m2": 1.12, "over_the_bulk's": 0.889, "quanta_with_the_chemical_potential_shifted_by_eV": {"-0.2": 17.3, "-0.1": 17.9, "+0.1": 18.2, "+0.2": 14.3}, "conductivity_over_the_bulk's_if_all_states_had_one_lifetime": 0.748}}, "density_of_states_at_the_chemical_potential_per_eV_and_atom_of_the_conductor": 0.29, "the_bulk's_density_of_states": 0.295, "work_function_eV": 4.45, "excess_energy_eV_per_atom": 0.41, "excess_energy_per_nominal_surface_J_m2": 1.96}, "RPBE": {"lengths_scaled_by": 1.0272, "ballistic_conductance_along": {"[100]": {"in_quanta_of_2e2_over_h": 18.2, "per_area_of_the_cross_section_per_fOhm_m2": 0.93, "the_bulk's_per_fOhm_m2": 1.05, "over_the_bulk's": 0.885, "quanta_with_the_chemical_potential_shifted_by_eV": {"-0.2": 17.0, "-0.1": 18.2, "+0.1": 18.9, "+0.2": 15.2}, "conductivity_over_the_bulk's_if_all_states_had_one_lifetime": 0.748}}, "density_of_states_at_the_chemical_potential_per_eV_and_atom_of_the_conductor": 0.288, "the_bulk's_density_of_states": 0.309, "work_function_eV": 4.17, "excess_energy_eV_per_atom": 0.298, "excess_energy_per_nominal_surface_J_m2": 1.34}}, "agreement_on_the_conductance_per_area": {"[100]": {"range_across_methods_as_percent_of_their_mean": 7, "it_is": "below the bulk's in every method"}}, "inside_the_wire": {"about": "In r²SCAN. The shares of the conductance along [100] weigh each state by its projections on the atoms' spheres, which favour d orbitals.", "a_bond_joins_atoms_of_the_ideal_cut_within_A": 3.03, "percent_of_the_bulk's_bonds_lost": 19, "mean_change_in_a_bond's_length_percent": -0.9, "widest_distance_across_between_nuclei_A": 12.6, "percent_of_atoms_that_lost_a_bond": 53, "percent_of_the_conductance_on_those": 49}, "structure_in_r²SCAN": {"repeat_A": [[3.5756, 0.0, 0.0]], "currents'_directions": {"[100]": [1.0, 0.0, 0.0]}, "atoms_A": [["Cu", 0.0, 5.975, 10.349], ["Cu", 1.788, 7.23, 9.09], ["Cu", 1.788, 4.72, 11.608], ["Cu", 1.788, 7.23, 11.607], ["Cu", 1.788, 4.72, 9.091], ["Cu", 0.0, 8.491, 10.349], ["Cu", 0.0, 5.975, 7.832], ["Cu", 0.0, 5.975, 12.866], ["Cu", 0.0, 3.459, 10.349], ["Cu", 0.0, 8.497, 7.833], ["Cu", 0.0, 3.453, 12.865], ["Cu", 0.0, 8.496, 12.864], ["Cu", 0.0, 3.454, 7.834], ["Cu", 1.788, 7.241, 6.584], ["Cu", 1.788, 4.709, 14.114], ["Cu", 1.788, 9.743, 9.085], ["Cu", 1.788, 4.708, 6.584], ["Cu", 1.788, 7.242, 14.114], ["Cu", 1.788, 2.207, 11.613], ["Cu", 1.788, 9.743, 11.612], ["Cu", 1.788, 2.207, 9.086], ["Cu", 0.0, 11.061, 10.349], ["Cu", 0.0, 5.974, 5.268], ["Cu", 0.0, 5.976, 15.43], ["Cu", 0.0, 0.889, 10.349], ["Cu", 1.788, 9.74, 6.586], ["Cu", 1.788, 2.21, 14.112], ["Cu", 1.788, 9.74, 14.112], ["Cu", 1.788, 2.21, 6.586], ["Cu", 0.0, 10.965, 7.837], ["Cu", 0.0, 8.49, 5.367], ["Cu", 0.0, 3.46, 15.331], ["Cu", 0.0, 0.985, 12.861], ["Cu", 0.0, 10.964, 12.861], ["Cu", 0.0, 3.46, 5.367], ["Cu", 0.0, 8.49, 15.331], ["Cu", 0.0, 0.986, 7.837], ["Cu", 1.788, 12.152, 9.09], ["Cu", 1.788, 7.227, 4.173], ["Cu", 1.788, 4.723, 16.525], ["Cu", 1.788, -0.202, 11.608], ["Cu", 1.788, 12.152, 11.608], ["Cu", 1.788, 4.722, 4.171], ["Cu", 1.788, 7.228, 16.527], ["Cu", 1.788, -0.202, 9.09]]}, "run_times": ["r²SCAN relaxation of a bulk crystal, in VASP (1 atoms): 18 s on 16 vCPUs (AMD EPYC).", "r²SCAN bands of a bulk crystal, in VASP (1 atoms): 175 s on 16 vCPUs (AMD EPYC).", "PBEsol relaxation of a bulk crystal, in VASP, 2 runs (1 atoms): 5 to 10 s each on 16 vCPUs (AMD EPYC).", "PBEsol bands of a bulk crystal, in VASP (1 atoms): 83 s on 16 vCPUs (AMD EPYC).", "RPBE relaxation of a bulk crystal, in VASP, 2 runs (1 atoms): 6 to 14 s each on 16 vCPUs (AMD EPYC).", "RPBE bands of a bulk crystal, in VASP (1 atoms): 78 s on 16 vCPUs (AMD EPYC).", "PBEsol relaxation of a wire, in VASP, 2 runs (45 atoms): 1,945 to 2,053 s each on 32 vCPUs (AMD EPYC).", "r²SCAN relaxation of a wire, in VASP (45 atoms): 1,548 s on 32 vCPUs (Intel Xeon).", "r²SCAN single point of a wire, in VASP, 2 runs (45 atoms): 2,098 to 3,245 s each on 32 vCPUs (Intel Xeon).", "r²SCAN bands of a wire, in VASP (45 atoms): 5,084 s on 32 vCPUs (AMD EPYC).", "r²SCAN single point of a bulk crystal, in VASP (1 atoms): 35 s on 16 vCPUs (AMD EPYC).", "PBEsol bands of a wire, in VASP (45 atoms): 3,612 s on 32 vCPUs (Intel Xeon).", "PBEsol single point of a bulk crystal, in VASP (1 atoms): 22 s on 16 vCPUs (AMD EPYC).", "RPBE bands of a wire, in VASP (45 atoms): 6,480 s on 32 vCPUs (AMD EPYC).", "RPBE single point of a bulk crystal, in VASP (1 atoms): 20 s on 16 vCPUs (AMD EPYC)."]}